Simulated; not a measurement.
{"formula": "Mo5B2P", "space_group": "I4/mcm", "property": "surface energy and work function", "of": {"face": "(0 0 1)", "termination": "half a plane of P, with 2 Mo at 1.22 Å beneath it as cut"}, "method": {"name": "r²SCAN on a slab", "program": "dft", "known_error": "In our r²SCAN tests, work functions were 0.2 eV too low on average and up to 0.7 (37 faces of 16 crystals), and five elements' mean surface energies within 21% of measurement; compounds' are untested."}, "notes": ["The surface stress is rough: in our test on one face of a metal, it went from 0.8 to 1.9 N/m with the mesh and the thickness.", "The cut leaves half of one plane on each side, and a face that ends in a whole plane can have very different values.", "The cut breaks 33.6 Mo–Mo (2.82 to 3.15 Å) and 28.0 Mo–P (2.54 to 2.77 Å) bonds per nm², for the two new faces together.", "The slab is bare and stoichiometric. A learned potential (PET-OMat) chose its cut and starting positions, from which r²SCAN relaxed it. A reconstruction may have been missed, and no other thickness was tried."], "values": {"surface_energy_J_per_m2": 2.35, "work_function_eV": 4.44, "tensile_surface_stress_averaged_over_directions_N_per_m": 1.0, "outer_atoms_move_out_from_slab_middle_A": {"P": -0.1}}, "structure": {"cell": {"a": 5.972, "c": 11.091}, "sites": [["Mo", "4c", 0, 0, 0], ["Mo", "16l", 0.1664, 0.6664, 0.14], ["B", "8h", 0.3818, 0.8818, 0], ["P", "4a", 0, 0, 0.25]], "relaxed_in": "r²SCAN", "starting_structure": "a calculated one from the Materials Cloud three-dimensional crystals database, as copied in the data set Massive Atomic Diversity", "slab": {"atoms": 64, "thickness_A": 11.1, "surface_cell": {"a": 8.45, "b": 8.45, "gamma": 90.0}}}, "ground_state": {"method": "r²SCAN", "program": "dft", "energy_above_hull_meV_per_atom": 0, "magnetic_order": "none"}, "notes_on_the_results": {"notes": ["Another cut of this face gives 2.42 J/m², as the mean of its two sides."]}, "run_times": {"this_property": ["The learned potential PET-OMat, first guess at the structure, which DFT may not use (16 atoms): 7 s on 4 vCPUs (AMD EPYC).", "The learned potential PET-OMat, screening and relaxations of candidate slabs, 3 runs (at most 112 atoms): from 75 s (1 face) to 1.7 min (13 faces) on 16 vCPUs, summing to 4.2 min.", "r²SCAN relaxation in a fixed cell, 7 runs (cell with vacuum): from 24 s (32 atoms, 49 k-points, 5 steps) to 4.2 min (96 atoms, 18 k-points, 7 steps) on 16 vCPUs (AMD EPYC), summing to 12 min.", "r²SCAN single point, 14 runs: from 16 s (16 atoms, 1,024 k-points) to 3.4 min (96 atoms, 32 k-points, cell with vacuum) on 16 vCPUs (AMD EPYC), summing to 16 min.", "Together these used 8.6 vCPU-hours.", "These runs were for 7 cuts of its faces together."]}}